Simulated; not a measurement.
{"formula": "ErPdBi", "space_group": "F-43m", "property": "the elastic constants, and the bulk, shear and Young's moduli", "method": {"name": "small strains, starting from the crystal as relaxed in r²SCAN", "program": "our DFT code", "run_in": "r²SCAN", "as_run": ["Our DFT code strained the relaxed crystal, in r²SCAN."], "in_general": "The cell is strained slightly along each independent direction, its atoms are relaxed, and the elastic constants are read from the stresses, in the ground state's own method and magnetic order. The moduli are Hill's means for a dense polycrystal at 0 K. They say how a perfect crystal gives at first, and nothing of when it yields or breaks. Our DFT code, VASP or ABINIT gives the forces and stresses, and our own scripts fit the constants to them. Outside our DFT code they also relax the atoms, and they correct VASP's stress for its cutoff.", "caveats": ["Our PAW files hold the 4f electrons of Er in the core, as those of a trivalent ion, so its 4f moments and levels are left out unless a method treats that shell by name."]}, "notes": ["Our DFT code strained the relaxed crystal, in r²SCAN."], "structure": {"cell": {"a": 6.634}, "sites": [["Er", "4a", 0, 0, 0], ["Pd", "4c", 0.25, 0.25, 0.25], ["Bi", "4b", 0.5, 0.5, 0.5]], "relaxed_in": "r²SCAN", "starting_structure": "a calculated one from the Materials Project"}, "values": {"bulk_modulus_in_GPa": 90, "shear_modulus_in_GPa": 43, "Young's_modulus_in_GPa": 111}, "notes_on_the_results": {"notes": ["Elastic constants in GPa (atoms relaxed under strains of about 2%): C₁₁ = 142, C₁₂ = 64.3, C₄₄ = 45.6.", "A polycrystal, by Hill's mean: bulk modulus 90.4 GPa, shear modulus 42.9 GPa, Young's modulus 111 GPa, Poisson's ratio 0.30."]}, "run_times": {"this_calculation": ["Our DFT code, r²SCAN relaxation in a fixed cell for the elastic constants, 2 runs (3 atoms, 16×16×16 k-mesh, 4 steps): 27 to 36 s each on 16 vCPUs (AMD EPYC)."]}}